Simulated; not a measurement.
{"material": "amorphous SiO₂/largely crystalline HfO₂ with an oxide layer of 75% Nb and 25% Dy", "family": "dipole layers between amorphous silica and largely crystalline hafnia", "design": {"dopant": "Dy", "codopant": "Nb", "share": 75}, "added_cations_1e14_per_cm2": {"Dy": 1.81, "Nb": 5.44}, "method": "Learned potentials made this structure. NEP89 quenched the two films, and PET-MAD relaxed them, and then, with every mass set to 25 u, melted the middle of the stack at 5000 K, held it at 3200 K for 4.5 ps, cooled it to 1400 K in 9 ps and then to 100 K, and relaxed it. r²SCAN in our DFT code at 500 eV (PAW, Γ point, dipole correction) then relaxed it for up to 12 steps, towards 0.12 eV/Å. Atoms tagged 0 stayed where the potentials put them, and those tagged 2 moved as one body. The undoped stacks' and crystalline oxides' values were calculated beforehand in our DFT code, with the same PAW files. A threshold shift is the vacuum step of a blank, which is the same stack with a layer of HfO₂, less this stack's. The learned potential is poor for open 4f shells, so it melted Y in place of Dy, and only the DFT relaxation tells the two apart. There Dy is trivalent, with its 4f electrons held in the core, so their levels are left out of the gap.", "check_against_measurements": "This method missed its check: for six elements, differences between mean shifts were 0.32 V off, where 0.25 was allowed and predicting no change gives 0.44. That supports a large change's direction, and not its size. The other quantities are unchecked. Measured with Dy alone, in other stacks: about −0.25 V from a 1 nm cap, of which an unknown share reached the interface (Van Elshocht et al., Journal of Vacuum Science and Technology B 27, 209, 2009). No measured shift was compared for Nb.", "limits": "There is no silicon channel, gate metal or fixed charge, and the layer was put at the interface by hand. The potentials have no explicit long-range electrostatics. PET-MAD's energies favour large dipoles more than r²SCAN's do, so it probably exaggerates differences between layers. The slab's free faces can set its gap. The melt's height is fixed by an assumed volume for each oxide, which the added thickness mostly repeats.", "note": "This is one small glass. Its step scatters from glass to glass by 0.6 to 1.2 V, depending on the layer, so only the mean of many is a prediction. A state's shares are as our DFT code divides it among the atoms, and another division would give other shares.", "caution": "Some of these results are doubtful; see the notes after them.", "zero_of_the_shifts": "The blank only adds HfO₂ to HfO₂, which should shift nothing, yet its vacuum step lies 0.26 ± 0.05 V from that of the stack with no layer, for an unknown cause. So the zero of these shifts is unsure by about that much, and those from the blank were mostly more negative than the measured ones. This layer's mean shift is negative from the blank and positive from the stack with no layer, so the calculation doesn't show which way it moves a threshold.", "threshold_shift_of_all_cells_V": {"mean": -0.151, "standard_error": 0.07, "cells": 128, "mean_from_the_stack_with_no_layer": 0.113}, "r2SCAN": {"vacuum_step_hafnia_less_silica_eV": -1.371, "slab_gap_eV": 3.449, "highest_filled_state_shares": {"O": 0.95, "Si": 0.0, "Hf": 0.05, "Nb": 0.0, "Dy": 0.0}, "lowest_empty_state_shares": {"O": 0.33, "Si": 0.01, "Hf": 0.05, "Nb": 0.61, "Dy": 0.0}, "threshold_shift_V": -0.247, "largest_force_left_eV_per_angstrom": 0.119, "dopants": {"Dy": {"effective_coordination_number": 5.24, "oxygen_bond_angstrom": 2.243, "share_of_its_oxygens_on_Si": 0.18, "share_of_its_oxygens_on_Hf": 0.55}, "Nb": {"effective_coordination_number": 5.0, "oxygen_bond_angstrom": 1.941, "share_of_its_oxygens_on_Si": 0.3, "share_of_its_oxygens_on_Hf": 0.53}}, "Si_O_Si_bridges": 41, "oxygens_on_one_Si": 14, "O_O_bonds": 0}, "structure_from_the_learned_potentials": {"cell_angstrom": [10.5, 10.5, 30.0], "elements": "O O O O O O Si Si O Si Si O Si Si O O O Si O O O O O Si O Si O O O O O O Si O O Si Si Si O Si O O O O Si O O O Si O O Si Si Si O Si O O O Si O Si O O O Si O O O Si O O O Hf O Hf O O Hf O O O O O Hf Hf O O O O O O Hf O Hf O O O O Hf O O O O O O Hf Hf Hf Hf O O Hf O O O Hf Hf O O O Hf O O O Hf Hf Hf O Hf O O O Hf Hf O O Hf O O O O O Hf O Nb Nb O O O O O Nb O Nb O O O O Nb O O O O O Dy Dy Nb O O", "tags": "01001011010111000000111110000110010111011001010100001110001000111111111121122112221212221211211211112221111212112222212221212222212112111211211111111111111111111111111111", "positions_angstrom": [[6.141, 8.973, 7.579], [8.103, 3.463, 11.034], [9.391, 1.949, 9.339], [10.166, 5.298, 6.533], [0.805, 7.729, 10.167], [6.963, 2.756, 8.691], [8.341, 3.21, 9.467], [4.012, 6.651, 14.216], [1.742, 6.793, 5.761], [4.449, 8.598, 10.673], [8.683, 5.002, 7.139], [9.061, 0.325, 11.441], [8.985, 2.807, 16.734], [3.055, 0.546, 11.822], [5.403, 3.307, 6.733], [3.148, 7.397, 7.937], [1.824, 9.548, 8.262], [3.17, 6.574, 6.533], [3.683, 3.306, 8.711], [4.172, 9.455, 9.328], [5.953, 8.754, 11.228], [3.392, 1.608, 10.609], [6.314, 3.003, 12.845], [3.38, 3.208, 10.342], [4.314, 6.957, 10.493], [0.199, 6.823, 6.283], [8.494, 9.266, 6.855], [4.538, 7.1, 5.804], [6.724, 8.22, 5.283], [1.48, 0.63, 12.115], [1.12, 4.152, 13.76], [7.877, 6.436, 6.917], [0.592, 8.653, 8.849], [2.186, 3.853, 11.326], [10.077, 9.801, 9.332], [9.044, 0.414, 9.802], [0.421, 7.395, 11.718], [6.148, 8.646, 12.844], [7.638, 0.006, 9.093], [7.136, 4.241, 12.091], [9.146, 9.946, 14.322], [3.407, 5.007, 6.784], [8.854, 4.558, 8.712], [1.498, 6.29, 12.176], [5.357, 8.448, 6.222], [4.912, 6.231, 15.507], [4.016, 9.436, 6.564], [1.233, 2.309, 15.749], [8.147, 7.855, 6.073], [7.968, 3.675, 6.453], [6.979, 1.038, 6.746], [7.304, 10.127, 7.566], [0.312, 3.006, 14.595], [5.18, 5.577, 10.255], [6.25, 10.17, 13.338], [4.506, 4.257, 7.7], [0.11, 7.644, 7.685], [5.345, 5.358, 8.613], [7.899, 5.073, 13.246], [3.329, 9.028, 8.012], [9.567, 7.525, 5.305], [6.842, 2.643, 7.081], [9.798, 9.216, 16.97], [9.48, 6.721, 12.021], [3.427, 9.455, 11.643], [8.525, 6.583, 13.343], [4.537, 4.211, 10.854], [3.473, 5.341, 13.4], [6.514, 5.494, 11.18], [2.079, 4.862, 12.633], [7.425, 7.76, 13.205], [9.294, 1.184, 16.521], [10.393, 3.639, 24.715], [1.582, 6.986, 20.631], [7.455, 3.064, 17.247], [10.391, 10.329, 23.189], [5.142, 9.211, 22.902], [5.463, 8.196, 18.891], [5.257, 6.776, 20.585], [5.141, 6.489, 22.703], [5.142, 3.959, 22.893], [6.89, 3.64, 24.712], [10.033, 3.153, 17.904], [8.641, 9.214, 22.896], [6.952, 4.352, 18.87], [6.891, 5.078, 23.183], [10.394, 6.445, 24.654], [10.389, 1.196, 24.666], [6.842, 5.416, 20.9], [1.64, 9.209, 22.898], [8.816, 5.172, 19.263], [3.95, 1.142, 13.039], [1.641, 7.737, 24.286], [3.152, 4.536, 17.376], [0.155, 4.258, 19.402], [8.642, 3.964, 22.9], [8.543, 7.96, 18.849], [0.042, 6.111, 17.256], [3.483, 7.836, 20.605], [5.749, 7.09, 17.069], [5.149, 1.238, 22.705], [8.641, 6.492, 22.7], [3.388, 8.885, 24.717], [7.201, 8.292, 16.116], [10.492, 5.464, 21.096], [7.039, 1.03, 15.328], [8.601, 6.716, 20.587], [1.641, 2.49, 24.291], [10.173, 9.285, 19.208], [5.141, 7.738, 24.289], [5.09, 3.127, 18.756], [1.554, 8.374, 18.986], [10.394, 5.076, 23.183], [3.392, 6.443, 24.658], [1.646, 6.486, 22.7], [10.39, 8.887, 24.713], [3.391, 10.324, 23.188], [3.521, 9.307, 19.104], [6.891, 6.446, 24.657], [6.892, 8.888, 24.715], [8.642, 1.244, 22.705], [1.455, 1.302, 20.539], [1.643, 3.957, 22.896], [6.964, 0.142, 21.084], [3.393, 3.637, 24.714], [3.392, 5.075, 23.183], [8.641, 7.742, 24.285], [5.143, 2.492, 24.287], [3.394, 1.195, 24.658], [8.63, 1.501, 20.689], [1.638, 1.237, 22.708], [9.211, 6.751, 14.796], [10.282, 7.936, 20.768], [6.892, 10.33, 23.19], [0.817, 0.636, 16.697], [8.584, 0.078, 19.282], [1.768, 5.614, 19.183], [8.642, 2.491, 24.292], [3.706, 5.198, 20.895], [10.397, 0.049, 21.073], [6.896, 1.197, 24.665], [2.942, 10.495, 20.693], [0.738, 0.568, 18.741], [8.965, 7.088, 16.746], [10.252, 1.829, 13.629], [10.289, 0.073, 12.853], [5.606, 1.514, 13.891], [4.844, 7.773, 13.388], [2.18, 3.02, 19.622], [4.653, 10.158, 15.42], [0.413, 8.78, 12.557], [3.654, 8.006, 17.244], [8.09, 10.073, 15.896], [5.226, 5.702, 18.765], [3.595, 4.212, 19.117], [4.875, 2.348, 15.314], [2.76, 10.397, 17.373], [5.139, 0.121, 19.1], [2.736, 7.46, 14.912], [6.797, 9.655, 19.478], [6.934, 8.024, 20.829], [10.313, 2.692, 20.661], [7.466, 2.849, 20.021], [7.34, 5.909, 17.277], [7.003, 10.304, 17.565], [2.085, 6.344, 16.979], [5.646, 1.496, 17.195], [3.143, 9.306, 15.761], [9.477, 3.579, 15.383], [1.538, 10.068, 15.121]]}, "structure_after_r2SCAN": {"cell_angstrom": [10.5, 10.5, 30.0], "elements": "O O O O O O Si Si O Si Si O Si Si O O O Si O O O O O Si O Si O O O O O O Si O O Si Si Si O Si O O O O Si O O O Si O O Si Si Si O Si O O O Si O Si O O O Si O O O Si O O O Hf O Hf O O Hf O O O O O Hf Hf O O O O O O Hf O Hf O O O O Hf O O O O O O Hf Hf Hf Hf O O Hf O O O Hf Hf O O O Hf O O O Hf Hf Hf O Hf O O O Hf Hf O O Hf O O O O O Hf O Nb Nb O O O O O Nb O Nb O O O O Nb O O O O O Dy Dy Nb O O", "tags": "01001011010111000000111110000110010111011001010100001110001000111111111121122112221212221211211211112221111212112222212221212222212112111211211111111111111111111111111111", "positions_angstrom": [[6.141, 8.973, 7.579], [8.161, 3.502, 11.033], [9.391, 1.949, 9.339], [10.166, 5.298, 6.533], [0.906, 7.726, 10.126], [6.963, 2.756, 8.691], [8.348, 3.212, 9.466], [4.335, 6.76, 14.118], [1.742, 6.793, 5.761], [4.586, 8.627, 10.651], [8.683, 5.002, 7.139], [9.123, 0.368, 11.427], [9.309, 3.021, 16.604], [3.243, 0.588, 11.794], [5.403, 3.307, 6.733], [3.148, 7.397, 7.937], [1.824, 9.548, 8.262], [3.17, 6.574, 6.533], [3.683, 3.306, 8.711], [4.172, 9.455, 9.328], [6.132, 8.809, 11.073], [3.617, 1.638, 10.598], [6.399, 3.118, 12.842], [3.529, 3.23, 10.343], [4.424, 6.988, 10.503], [0.199, 6.823, 6.283], [8.494, 9.266, 6.855], [4.538, 7.1, 5.804], [6.724, 8.22, 5.283], [1.641, 0.644, 11.916], [1.402, 4.295, 13.705], [7.877, 6.436, 6.917], [0.592, 8.653, 8.849], [2.375, 3.94, 11.303], [10.077, 9.801, 9.332], [9.048, 0.418, 9.792], [0.602, 7.424, 11.688], [6.416, 8.777, 12.682], [7.638, 0.006, 9.093], [7.23, 4.334, 12.077], [9.473, 10.103, 14.279], [3.407, 5.007, 6.784], [8.854, 4.558, 8.712], [1.777, 6.427, 12.146], [5.357, 8.448, 6.222], [5.272, 6.384, 15.391], [4.016, 9.436, 6.564], [1.504, 2.408, 15.599], [8.147, 7.855, 6.073], [7.968, 3.675, 6.453], [6.979, 1.038, 6.746], [7.304, 10.127, 7.566], [0.586, 3.114, 14.453], [5.282, 5.608, 10.244], [6.481, 10.319, 13.135], [4.506, 4.257, 7.7], [0.11, 7.644, 7.685], [5.345, 5.358, 8.613], [7.975, 5.202, 13.224], [3.329, 9.028, 8.012], [9.567, 7.525, 5.305], [6.842, 2.643, 7.081], [10.183, 9.447, 16.85], [9.719, 6.646, 11.982], [3.658, 9.506, 11.693], [8.711, 6.662, 13.262], [4.728, 4.196, 10.828], [3.769, 5.455, 13.312], [6.635, 5.579, 11.136], [2.348, 4.99, 12.582], [7.735, 7.938, 13.028], [9.589, 1.394, 16.417], [10.773, 3.957, 24.553], [1.946, 7.26, 20.473], [7.782, 3.306, 17.112], [10.771, 10.647, 23.028], [5.522, 9.529, 22.74], [5.828, 8.474, 18.746], [5.608, 7.072, 20.438], [5.521, 6.807, 22.541], [5.522, 4.277, 22.731], [7.27, 3.958, 24.55], [10.352, 3.426, 17.755], [9.021, 9.532, 22.735], [7.3, 4.627, 18.75], [7.271, 5.396, 23.021], [10.774, 6.763, 24.493], [10.769, 1.514, 24.504], [7.194, 5.704, 20.742], [2.021, 9.527, 22.736], [9.164, 5.433, 19.152], [4.041, 1.228, 13.052], [2.021, 8.055, 24.124], [3.499, 4.828, 17.23], [0.499, 4.534, 19.234], [9.022, 4.282, 22.739], [8.886, 8.226, 18.716], [0.348, 6.347, 17.18], [3.84, 8.127, 20.438], [6.067, 7.304, 16.94], [5.529, 1.556, 22.544], [9.022, 6.809, 22.538], [3.768, 9.203, 24.555], [7.52, 8.528, 16.028], [10.869, 5.754, 20.93], [7.313, 1.234, 15.166], [8.97, 6.997, 20.436], [2.022, 2.808, 24.129], [10.54, 9.541, 19.059], [5.521, 8.056, 24.127], [5.445, 3.418, 18.636], [1.913, 8.592, 18.796], [10.774, 5.394, 23.021], [3.772, 6.76, 24.497], [2.026, 6.804, 22.539], [10.77, 9.204, 24.552], [3.771, 10.641, 23.026], [3.884, 9.58, 18.933], [7.271, 6.764, 24.496], [7.272, 9.205, 24.553], [9.023, 1.562, 22.544], [1.822, 1.577, 20.362], [2.023, 4.275, 22.735], [7.332, 0.442, 20.93], [3.773, 3.954, 24.552], [3.772, 5.393, 23.022], [9.021, 8.059, 24.123], [5.523, 2.81, 24.126], [3.774, 1.512, 24.496], [9.017, 1.77, 20.524], [2.018, 1.555, 22.546], [9.419, 6.87, 14.698], [10.648, 8.219, 20.62], [7.272, 10.647, 23.028], [1.116, 0.721, 16.515], [8.958, 0.33, 19.136], [2.141, 5.867, 19.046], [9.022, 2.809, 24.13], [4.052, 5.497, 20.754], [10.772, 0.334, 20.91], [7.276, 1.515, 24.504], [3.306, 10.773, 20.505], [1.126, 0.803, 18.567], [9.283, 7.314, 16.623], [10.535, 1.945, 13.472], [10.48, 0.162, 12.722], [5.741, 1.59, 13.844], [5.158, 7.866, 13.27], [2.56, 3.274, 19.458], [5.024, 10.276, 15.204], [0.521, 8.832, 12.477], [4.024, 8.22, 17.103], [8.364, 10.323, 15.793], [5.556, 5.984, 18.631], [3.938, 4.502, 18.972], [5.051, 2.425, 15.292], [3.103, 10.574, 17.166], [5.496, 0.393, 18.959], [3.069, 7.588, 14.806], [7.162, 9.921, 19.354], [7.293, 8.313, 20.694], [10.687, 2.97, 20.486], [7.841, 3.101, 19.853], [7.681, 6.145, 17.175], [7.357, 10.578, 17.456], [2.396, 6.624, 16.887], [6.022, 1.81, 17.128], [3.498, 9.467, 15.578], [9.765, 3.732, 15.216], [1.874, 10.17, 14.94]]}, "notes_on_the_results": {"known_limit": "Where our DFT code holds a lanthanide's 4f shell in the core, it uses pslibrary's PAW files with an added f projector. That projector was set by agreement with VASP, so a repeat in VASP isn't wholly independent. "}, "run_times": ["melt and quench of 2 cells with the learned potential PET-MAD, 64 runs (170 atoms): 2,602 to 6,623 s each on 4 vCPUs (AMD EPYC, Intel Xeon).", "r²SCAN relaxation in our DFT code, 128 runs (170 atoms): 112 to 731 s each on 16 vCPUs (AMD EPYC, Intel Xeon).", "HSE06 single point in our DFT code, 4 runs (170 atoms): 587 to 910 s each on 16 vCPUs (AMD EPYC, Intel Xeon)."]}